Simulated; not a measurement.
{"formula": "BaCa2", "space_group": "Fd-3m", "property": "orbital make-up of the electronic states", "method": {"name": "r²SCAN, with Löwdin's projections of the states", "program": "our DFT code", "known_error": "In our tests on 61 crystals, our DFT code and VASP agreed within 0.05 eV on a centre and 1 point on a share nine times in ten, but another choice of orbitals often changes a share by 10 to 60% of itself, and typically moves a centre by 0.1 eV, or by 0.3 for an early metal's d and 0.7 for a metal's p."}, "notes": ["Our DFT code projects the states on free atoms' orbitals, made orthogonal by Löwdin's method, and our own script averages over energy, so counts and shares are approximate.", "A shell's centre is the mean energy of the middle 80% of its filled states, over all its element's atoms, and its marks are the means around their 10% and 90% points. Its count includes its share of the bonds, so a formally empty shell has one too.", "Energies are from the Fermi level, and states are counted down to −17 eV. A shell may have gaps between its marks, so its centre is a mean and needn't be a level. Weight in a distant band can pull a mark far out, and the centre too.", "Densities of states are of both spins, and are converged to about 5%, except beside narrow peaks and in dips. Those at the Fermi level are averaged over about 0.1 eV, so beside a steep edge they take in its tail.", "The rest of the states lies in shells that aren't named, such as most elements' outer s, or in no orbital, as between the atoms. Most metals' empty p shells aren't projected on, so their neighbours' counts and shares take in part of that weight.", "The empty d shells of Ba and Ca are projected on for the shares, and not for the counts.", "The d shells of Ba and Ca are wide enough to take in part of the neighbours' states, so their weight at the Fermi level can be too high.", "These states are calculated without spin–orbit coupling, which would split Ba 5p."], "caution": "The crystal's structure or ground state is in some doubt; see the notes after the results.", "structure": {"origin_choice": 2, "cell": {"a": 10.858}, "sites": [["Ba", "8a", 0.125, 0.125, 0.125], ["Ca", "16d", 0.5, 0.5, 0.5]], "relaxed_in": "r²SCAN", "starting_structure": "a calculated one from the Alexandria database"}, "values": {"filled_shells": {"Ba 5p": {"electrons_per_atom": 6.0, "centre_eV": -14.73, "lower_mark_eV": -14.8, "upper_mark_eV": -14.7}}, "states_at_the_fermi_level_per_eV_per_atom": 0.95, "mean_states_per_eV_per_atom_in_ranges_from_the_fermi_level": {"−1.5 to 0 eV": 0.84, "−0.3 to 0 eV": 1.02, "0 to 0.3 eV": 1.09, "0 to 1.5 eV": 1.91}, "shares_at_the_fermi_level_percent": {"Ca 3d": 39, "Ba 5d": 34, "the rest": 27}, "states_at_the_fermi_level_per_eV_per_atom_of_its_element": {"Ba 5d": 0.98, "Ca 3d": 0.55}}, "ground_state": {"method": "r²SCAN", "program": "our DFT code", "energy_above_hull_meV_per_atom": 15, "magnetic_order": "antiferromagnetic"}, "notes_on_the_results": {"notes": ["Within 1.5 eV of the Fermi level the density of states, per eV and atom and averaged over about 0.1 eV, is highest (2.53) at +0.90 eV. Within 1.5 eV of the Fermi level it is lowest (0.63) at −1.25 eV.", "The remaining notes are on the crystal's structure and ground state.", "The crystal lies 15 meV per atom above another structure of this formula, one built by analogy with a form of BaMg₂, in space group P6_3/mmc.", "Only some starts reach its moments, and DFT often gives such a metal moments that the real one lacks, so this one's may not be real.", "In its magnetic order, a distortion strains the crystal by up to 0.8% and shifts atoms by up to 0.02 Å, which is averaged out in the structure that is given."]}, "run_times": {"this_property": ["Our DFT code, r²SCAN single point with density of states, 8 runs (12 atoms, 486-point k-mesh for the density of states, spin-polarised): from 2.2 min (100 k-points) to 4.9 min (245 k-points) on 16 vCPUs (AMD EPYC), summing to 28 min.", "Of these, the runs added for the analysis of the shells (methods run: r²SCAN) used 3.8 vCPU-hours.", "Of these, the runs added for the analysis of the Fermi level (methods run: r²SCAN) used 3.6 vCPU-hours.", "A calculation may also rest on runs that weren't added for it."]}}